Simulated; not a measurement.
{"material": "MoRh", "space_group": "Pmma (51)", "method": "Plane-wave PAW DFT in our DFT code, on a perfect, fully ordered crystal, which may really be disordered, or stable only at another pressure or temperature. The main method, r²SCAN, relaxed it at 0 K within its space group, and searched its primitive cell for a lower electronic or magnetic state. Its Fermi surface is in r²SCAN, PBEsol, LAK (the meta-GGA of Lebeda, Aschebrock and Kümmel), HSE06 and r²SCAN with spin–orbit coupling, all from that structure and any moments, with no further search. Spin–orbit coupling is left out unless it's named. The interpolated bands were cut into sheets at a row of energies, for a thermal mean at 295 K, and Chambers's formula was summed over the electrons' semiclassical orbits on them, without magnetic breakdown. Except in any section on phonons, the scattering isn't calculated. Every state is assumed to have either the same mean free path λ or the same relaxation time, whose size then cancels from the weak-field Hall coefficient. In r²SCAN with spin–orbit coupling the sheets are the program's coarser ones, since the run with the usual ones failed. The Hall tensors for assumed scattering in r²SCAN with spin–orbit coupling, at 295 K, and any bands' parts of them, come instead from further runs, in which our own code summed the weak-field limit of Chambers's formula over the sheets' triangles, with no orbits. Those sheets were cut at the usual accuracy, though in r²SCAN with spin–orbit coupling without the program's optional refinement.", "definitions": "The Hall tensor R is that of E = (R B) × J, and is negative for electrons. Its mean is a third of its trace. The Hall density is 1/|eR|, from that mean, and counts the carriers only for a single round pocket. ρλ is the resistivity times an equal path, and its mean is that of the mean conductivity. The Hall mobility is the size of the mean R over the mean resistivity, so in an anisotropic metal it mixes directions. It's left out where the anisotropy is extreme, or puts it above the mobility for every choice of axes. The ballistic conductance is per area of the named plane. x lies along a, y in the plane of a and b, and z at right angles to both.", "tests": "Our tests, as shares of a Hall tensor's largest component (or of 0.5e-10 m³/C, if that is more), for assumed scattering: in the main method, finer meshes and sheets moved about 4,000 metals' tensors at 0 K by a median 0.3%, about one in 100 by over 10%, and the worst by 56%. Our own sum over the triangles stands in for the orbits where the usual sheets failed, where ρλ differs over tenfold between directions, or where the tensors at 0 and 295 K lie very far apart. In PBEsol, VASP with BoltzTraP2 repeated 131 cells of up to 8 atoms within a median 2.5% for equal paths and 5% for equal times, though a tenth were over about 20% off, and the worst 73%. The finer settings moved the mean transverse magnetoresistance at 100 T nm by a median 0.3% of itself and up to 20%, where it's over 0.001%. HSE06's k-mesh is twice as coarse as the others', and neither it nor the phonons' meshes were tested.", "lab_check": "Our Hall coefficients missed their lab check, which was fixed beforehand for equal paths. In 15 nonmagnetic compounds at room temperature, two of them silicides and none an aluminide, the main method's differed from the measured ones by a median 59%, with one sign wrong, and 5 of 14 elements' signs were wrong too. For equal times the compounds' differed by 57%, with no sign wrong. With the phonons' own scattering they differed by 39%, with no sign wrong, in the 14 that gave a value. Most of the measurements are of films or were read off figures, and three doubtful ones were left out. Other studies of three of our worst misses, which we looked for only afterwards, differ from those used by up to tenfold and lie nearer to ours, so these figures may overstate our errors up to twofold.", "series": ["Crystals in Pmma with 2 Mo and 2 X in the primitive cell: Hall coefficients"], "doubts": ["Some of these results are doubtful; see the notes after them."], "with_the_phonons'_scattering": {"method": "The linearised Boltzmann equation was solved at 295 K, at each functional's own 0 K lattice and without spin–orbit coupling, with harmonic phonons and their couplings from density-functional perturbation theory. It leaves out thermal expansion, anharmonicity, defects and all other scattering. The mean free path is ρλ over the resistivity, averaged over three axes.", "by_method": {"PBEsol": {"Hall_coefficient_1e-10_m3_C": {"field along a": 2.21, "field along b": 3.29, "field along c": 1.56, "mean": 2.36}, "resistivity_uohm_cm": {"along a": 11.4, "along b": 9.56, "along c": 11.2, "mean": 10.6}, "mean_free_path_nm": 5.99, "Hall_mobility_cm2_V_s": 22.0, "cell_lengths_A": [4.384, 2.722, 4.777]}, "RPBE": {"Hall_coefficient_1e-10_m3_C": {"field along a": 2.42, "field along b": 3.52, "field along c": 1.68, "mean": 2.54}, "resistivity_uohm_cm": {"along a": 14.5, "along b": 11.9, "along c": 13.6, "mean": 13.2}, "mean_free_path_nm": 4.98, "Hall_mobility_cm2_V_s": 19.0, "cell_lengths_A": [4.451, 2.767, 4.86]}}, "no_result": {"r²SCAN": "Its harmonic phonons have imaginary modes, of up to 0.8i meV, beside which the scattering has no converged value."}, "the_resistivity's_lab_check": "This method missed its lab check. At room temperature the main method differed from the measured phonon-limited resistivities of 10 compounds by a factor of 1.6 on average (7 too low). Studies of one compound can differ by 70%. It differed from 16 less certain values, most of which include defects' resistance, by a factor of 1.9 on average (15 too low)."}, "Hall_coefficient_at_295_K_for_assumed_scattering_1e-10_m3_C": {"r²SCAN": {"equal_mean_free_paths": {"field along a": 1.75, "field along b": 1.82, "field along c": 0.648, "mean": 1.41}, "equal_relaxation_times": {"field along a": 1.79, "field along b": 2.47, "field along c": 0.918, "mean": 1.73}}, "PBEsol": {"equal_mean_free_paths": {"field along a": 1.76, "field along b": 1.91, "field along c": 0.701, "mean": 1.46}, "equal_relaxation_times": {"field along a": 1.82, "field along b": 2.58, "field along c": 0.979, "mean": 1.79}}, "LAK": {"equal_mean_free_paths": {"field along a": 1.75, "field along b": 1.7, "field along c": 0.581, "mean": 1.34}, "equal_relaxation_times": {"field along a": 1.78, "field along b": 2.31, "field along c": 0.844, "mean": 1.64}}, "HSE06": {"equal_mean_free_paths": {"field along a": 1.76, "field along b": 1.72, "field along c": 0.609, "mean": 1.36}, "equal_relaxation_times": {"field along a": 1.73, "field along b": 2.36, "field along c": 0.87, "mean": 1.65}}, "r²SCAN with spin–orbit coupling": {"equal_mean_free_paths": {"field along a": 1.73, "field along b": 2.0, "field along c": 0.627, "mean": 1.46}, "equal_relaxation_times": {"field along a": 1.8, "field along b": 2.62, "field along c": 0.922, "mean": 1.78}}}, "its_mean_for_equal_paths": {"sign": "All 5 methods with a value have it positive, though they share that assumption.", "range_across_methods_1e-10_m3_C": 0.12, "as_percent_of_their_mean_size": 8.5}, "from_that_mean": {"r²SCAN": {"sign": "as of holes", "Hall_density_1e22_per_cm3": 4.44, "Hall_density_per_atom": 0.642, "Hall_mobility_for_each_nm_of_path_cm2_V_s": 2.22}, "PBEsol": {"sign": "as of holes", "Hall_density_1e22_per_cm3": 4.28, "Hall_density_per_atom": 0.62, "Hall_mobility_for_each_nm_of_path_cm2_V_s": 2.28}, "LAK": {"sign": "as of holes", "Hall_density_1e22_per_cm3": 4.64, "Hall_density_per_atom": 0.672, "Hall_mobility_for_each_nm_of_path_cm2_V_s": 2.14}, "HSE06": {"sign": "as of holes", "Hall_density_1e22_per_cm3": 4.57, "Hall_density_per_atom": 0.662, "Hall_mobility_for_each_nm_of_path_cm2_V_s": 2.14}, "r²SCAN with spin–orbit coupling": {"sign": "as of holes", "Hall_density_1e22_per_cm3": 4.29, "Hall_density_per_atom": 0.621, "Hall_mobility_for_each_nm_of_path_cm2_V_s": 2.25}}, "by_band_in_r²SCAN_for_equal_paths": {"about": "The bands near the Fermi level, upwards in energy, but for those with next to no part. Two that a screw axis sticks together on a face of the zone count as one.", "bands": [{"percent_of_the_conductivity": 5.4, "part_of_the_mean_Hall_coefficient_1e-10_m3_C": 0.29}, {"percent_of_the_conductivity": 21.8, "part_of_the_mean_Hall_coefficient_1e-10_m3_C": 0.573}, {"percent_of_the_conductivity": 58.2, "part_of_the_mean_Hall_coefficient_1e-10_m3_C": 0.76}, {"percent_of_the_conductivity": 14.6, "part_of_the_mean_Hall_coefficient_1e-10_m3_C": -0.216}]}, "magnetoresistance": {"about": "The rise of the resistivity in a field, in % and to no finer than 0.001, for equal paths. It depends only on the field times the path. A mean is over fields and currents along x, y and z. These values have no lab check.", "transverse_mean": {"r²SCAN": {"100 T nm": 0.88, "1000 T nm": 21.0}, "PBEsol": {"100 T nm": 0.87, "1000 T nm": 21.0}, "LAK": {"100 T nm": 0.87, "1000 T nm": 20.0}, "HSE06": {"100 T nm": 0.81, "1000 T nm": 19.0}, "r²SCAN with spin–orbit coupling": {"100 T nm": 1.2, "1000 T nm": 26.0}}, "longitudinal_mean": {"r²SCAN": {"100 T nm": 0.28, "1000 T nm": 5.3}, "PBEsol": {"100 T nm": 0.27, "1000 T nm": 5.1}, "LAK": {"100 T nm": 0.29, "1000 T nm": 5.4}, "HSE06": {"100 T nm": 0.26, "1000 T nm": 5.0}, "r²SCAN with spin–orbit coupling": {"100 T nm": 0.23, "1000 T nm": 4.6}}, "in_r²SCAN_at_100_T_nm": {"field along x": {"current along x": 0.41, "current along y": 0.28, "current along z": 0.57}, "field along y": {"current along x": 1.6, "current along y": 0.16, "current along z": 0.51}, "field along z": {"current along x": 1.7, "current along y": 0.66, "current along z": 0.27}}}, "Fermi_surface": {"r²SCAN": {"rho_lambda_1e-16_ohm_m2": {"along a": 6.66, "along b": 5.27, "along c": 7.48, "mean": 6.33}, "mean_speed_1e5_m_s": 6.36, "ballistic_conductance_1e15_S_m2": {"(001)": 0.963, "(100)": 1.08, "(010)": 1.28, "(110)": 1.3, "(101)": 1.1, "(011)": 1.24, "(111)": 1.26}}, "PBEsol": {"rho_lambda_1e-16_ohm_m2": {"along a": 6.58, "along b": 5.35, "along c": 7.68, "mean": 6.39}, "mean_speed_1e5_m_s": 6.13, "ballistic_conductance_1e15_S_m2": {"(001)": 0.943, "(100)": 1.08, "(010)": 1.26, "(110)": 1.29, "(101)": 1.1, "(011)": 1.22, "(111)": 1.25}}, "LAK": {"rho_lambda_1e-16_ohm_m2": {"along a": 6.79, "along b": 5.21, "along c": 7.18, "mean": 6.27}, "mean_speed_1e5_m_s": 6.37, "ballistic_conductance_1e15_S_m2": {"(001)": 0.993, "(100)": 1.07, "(010)": 1.29, "(110)": 1.3, "(101)": 1.11, "(011)": 1.26, "(111)": 1.27}}, "HSE06": {"rho_lambda_1e-16_ohm_m2": {"along a": 6.9, "along b": 5.21, "along c": 7.48, "mean": 6.38}, "mean_speed_1e5_m_s": 7.47, "ballistic_conductance_1e15_S_m2": {"(001)": 0.958, "(100)": 1.06, "(010)": 1.28, "(110)": 1.29, "(101)": 1.08, "(011)": 1.25, "(111)": 1.26}}, "r²SCAN with spin–orbit coupling": {"rho_lambda_1e-16_ohm_m2": {"along a": 7.08, "along b": 5.27, "along c": 7.5, "mean": 6.46}, "mean_speed_1e5_m_s": 6.23, "ballistic_conductance_1e15_S_m2": {"(001)": 0.959, "(100)": 1.03, "(010)": 1.27, "(110)": 1.27, "(101)": 1.07, "(011)": 1.23, "(111)": 1.24}}}, "at_0_K": {"Hall_coefficient_1e-10_m3_C": {"r²SCAN": {"equal_mean_free_paths": {"field along a": 1.76, "field along b": 1.79, "field along c": 0.643, "mean": 1.4}, "equal_relaxation_times": {"field along a": 1.79, "field along b": 2.48, "field along c": 0.912, "mean": 1.73}}}, "largest_change_of_a_component_with_finer_meshes_and_sheets_in_r²SCAN": {"equal_mean_free_paths": {"1e-10_m3_C": 0.002, "percent_of_the_largest_component": 0.1}, "equal_relaxation_times": {"1e-10_m3_C": 0.002, "percent_of_the_largest_component": 0.1}}}, "copper_calculated_likewise": {"Hall_coefficient_at_295_K_1e-10_m3_C": {"with_the_phonons'_scattering": {"r²SCAN": -0.399, "PBEsol": -0.389, "RPBE": -0.477}, "equal_mean_free_paths": {"r²SCAN": -0.357, "PBEsol": -0.358, "LAK": -0.35, "HSE06": -0.375}, "equal_relaxation_times": {"r²SCAN": -0.452, "PBEsol": -0.453, "LAK": -0.444, "HSE06": -0.472}}, "transverse_magnetoresistance_at_100_T_nm_percent": {"r²SCAN": 0.027, "PBEsol": 0.027, "LAK": 0.027, "HSE06": 0.028}}, "structure_in_r²SCAN": {"conventional_cell": {"lengths_A": [4.4046, 2.7348, 4.809], "angles_deg": [90.0, 90.0, 90.0]}, "primitive_vectors_A": [[4.4046, 0.0, 0.0], [0.0, 2.7348, 0.0], [0.0, 0.0, 4.809]], "fractional_sites": [["Mo", 0.25, 0.0, 0.1709], ["Mo", 0.75, 0.0, 0.8291], ["Rh", 0.25, 0.5, 0.6738], ["Rh", 0.75, 0.5, 0.3262]]}, "notes_on_the_results": {"doubts": ["In HSE06 the program warned of a possible lower state, with a gap or unpaired spins, though true metals can get that warning too. None was searched for.", "Its lattice has imaginary harmonic phonons at 295 K in r²SCAN, of up to 0.8i meV. Whether the real crystal keeps this structure wasn't calculated. In r²SCAN the program warned that its phonons hadn't converged with their meshes."]}, "run_times": ["r²SCAN relaxation of the crystal, with a search for lower electronic states, in our DFT code (4 atoms): 49 s on 32 vCPUs (AMD EPYC).", "r²SCAN Fermi sheets at 295 K, with their orbits in a magnetic field, in our DFT code (4 atoms): 226 s on 16 vCPUs (AMD EPYC).", "r²SCAN Fermi sheets at 0 K, with their orbits in a magnetic field, in our DFT code, 2 runs (4 atoms): 13 to 33 s each on 16 vCPUs (AMD EPYC 9R45).", "PBEsol Fermi sheets at 295 K, with their orbits in a magnetic field, in our DFT code (4 atoms): 133 s on 16 vCPUs (AMD EPYC).", "LAK Fermi sheets at 295 K, with their orbits in a magnetic field, in our DFT code (4 atoms): 129 s on 16 vCPUs (AMD EPYC 9R45).", "HSE06 Fermi sheets at 295 K, with their orbits in a magnetic field, in our DFT code (4 atoms): 162 s on 16 vCPUs (AMD EPYC).", "r²SCAN with spin–orbit coupling Fermi sheets at 295 K, with their orbits in a magnetic field, in our DFT code, in which at least one calculation stopped for want of memory: 80 s on 16 vCPUs (AMD EPYC).", "r²SCAN with spin–orbit coupling Fermi sheets at 295 K, with their orbits in a magnetic field, in our DFT code (4 atoms): 37 s on 16 vCPUs (AMD EPYC 9R45).", "r²SCAN phonons and their Hall coefficient, in our DFT code (4 atoms): 484 s on 32 vCPUs (AMD EPYC).", "PBEsol relaxation of the crystal, with a search for lower electronic states, in our DFT code (4 atoms): 76 s on 32 vCPUs (Intel Xeon).", "PBEsol phonons and their Hall coefficient, in our DFT code (4 atoms): 657 s on 32 vCPUs (Intel Xeon).", "RPBE relaxation of the crystal, with a search for lower electronic states, in our DFT code (4 atoms): 36 s on 32 vCPUs (AMD EPYC).", "RPBE phonons and their Hall coefficient, in our DFT code (4 atoms): 472 s on 32 vCPUs (Intel Xeon).", "r²SCAN with spin–orbit coupling Fermi sheets at 295 K, for the sum over their triangles, in our DFT code (4 atoms): 100 s on 16 vCPUs (Intel Xeon)."]}